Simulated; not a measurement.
{"formula": "Ni2BiAs", "space_group": "Pbcm", "property": "electric field gradients and quadrupole couplings", "method": {"name": "r²SCAN", "program": "our DFT code", "known_error": "In our tests on 74 crystals, 83 quadrupole couplings of various elements lay typically 10% from the measured ones, and within 25% four times in five, though small ones can be far off."}, "notes": ["The gradients are for atoms at rest. Vzz is the tensor's principal value of largest size. A coupling is the size of eQVzz/h, for the isotope's tabulated quadrupole moment Q (Stone, IAEA, INDC(NDS)-0833, 2021, and for Bi arXiv:2503.19488). A site's number counts its element's sites in the structure's order. The gradients are calculated with harder PAW data than usual, which can change the gradients at elements other than Bi by about a tenth.", "Spin–orbit coupling is left out, which can move the gradients at and beside Bi. In our tests it moved some heavy elements' by next to nothing, and Bi's in Bi₂Se₃ by over half."], "caution": "Some of these results are doubtful; see the notes after them.", "values": {"sites": {"Ni1": {"Vzz_1e21_V_per_m2": -1.94, "asymmetry": 0.47, "isotope": "61Ni", "quadrupole_coupling_size_MHz": 7.6, "highest_NQR_line_MHz": 3.94}, "Ni2": {"Vzz_1e21_V_per_m2": -3.11, "asymmetry": 0.04, "isotope": "61Ni", "quadrupole_coupling_size_MHz": 12.2, "highest_NQR_line_MHz": 6.08}, "Bi": {"Vzz_1e21_V_per_m2": -20.3, "asymmetry": 0.63, "Vzz_axis": "at 29° to its shortest bond (to Ni)", "isotope": "209Bi", "quadrupole_coupling_size_MHz": 207, "highest_NQR_line_MHz": 33.4}, "As": {"Vzz_1e21_V_per_m2": -2.54, "asymmetry": 0.77, "isotope": "75As", "quadrupole_coupling_size_MHz": 19.1, "highest_NQR_line_MHz": 10.5}}}, "structure": {"cell": {"a": 7.6, "b": 6.726, "c": 5.215}, "sites": [["Ni", "4c", 0.0847, 0.25, 0], ["Ni", "4c", 0.6753, 0.25, 0], ["Bi", "4d", 0.3746, 0.0913, 0.25], ["As", "4d", 0.12, 0.5644, 0.25]], "relaxed_in": "r²SCAN", "starting_structure": "a calculated one from the Alexandria database"}, "ground_state": {"method": "r²SCAN", "program": "our DFT code", "energy_above_hull_meV_per_atom": 68, "magnetic_order": "none"}, "notes_on_the_results": {"notes": ["By Löwdin's projections, Bi's p orbital along the axis of Vzz holds 1.14 electrons, and the two across it 1.08 each on average. These counts move charge from anions to cations, so they compare only between sites with like neighbours, and to about 0.03 electron. In our tests an imbalance of under 0.2 electron followed the gradient poorly.", "The gradient at Ni1 and Ni2 is less sure than the known error says. In our repeats of gradients over 0.3 × 10²¹ V/m² that passed our other checks, our DFT code's and VASP's sizes differed by over a quarter at 17 of 48 sites of Ni and 12 of 44 of Ir, against 4% of all others.", "At Ni1, Ni2 and As, a coarser mesh of k-points may change the gradient by up to a quarter, or by 0.04 × 10²¹ V/m² where it is small."]}, "run_times": {"this_property": ["Our DFT code, r²SCAN single point with electric field gradients, 2 runs (16 atoms, 800 eV cutoff): 37 s (350 k-points) and 98 s (700 k-points) on 16 vCPUs.", "Our DFT code, r²SCAN single point (16 atoms, 350 k-points): 52 s on 16 vCPUs (Intel Xeon).", "Together these used 50 vCPU-minutes."]}}